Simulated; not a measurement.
{"material": "amorphous In₀.₇B₀.₃O₁.₀₉N₀.₂₇ on 4H-SiC", "family": "amorphous insulators on GaN and silicon carbide", "design": {"channel": "4H-SiC", "host": "In", "guest": "B", "share": 0.3, "nitrogen": 0.2}, "what": "band alignment of amorphous In₀.₇B₀.₃O₁.₀₉N₀.₂₇ on 4H-SiC(0001)", "method": "The line-up is the mean of 10 stacks in r²SCAN, and the insulator's edges are the median of 4 vibrating cells in dielectric-dependent PBE0. All were quenched with the learned potential PET-MAD. The channel's edges are HSE06's, with spin–orbit coupling. The code is our DFT code, but for the channel's lattice and spin–orbit shift and the permittivity, which are VASP's. The interfaces are abrupt, with no interlayer. A stack has a gap if r²SCAN gives it over 0.3 eV at its one k-point. The others are averaged in, and the barriers are unsound if they are the majority. VASP is version 6.6.1, in our patched build r9 for the channel, and its unpatched build for the permittivity. Stacks and cells of the glass are tested by their structures, with limits of our own, and those that fail are left out of the means. A stack fails if no chain of bonds leads through its insulator, if it holds a molecule of N₂, or if it partly crystallised. A cell of the glass fails for either of the last two reasons, and also counts as partly crystallised if neighbouring cations' bond-order vectors q₆ overlap by over 0.5 on average. One with a bond between two anions is also run in r²SCAN on 2×2×2 k-points, and fails unless it has a gap of at least 0.5 eV there. Any that fail several tests are counted under only one. The method's own check against measurements was made without these tests. In 2 of the 10 stacks that count, the film has a bond between two anions. The optical permittivity is from r²SCAN in VASP.", "check_against_measurements": {"summary": "Barriers for holes were compared with 18 photoemission values from three groups, mostly of simple oxides on GaN. A change of insulator within one group's values was 0.63 eV off, against 1.03 eV for predicting no change, but among the metal oxides alone it was hardly better than predicting no change. Barriers for electrons failed the same check (1.6 eV off, no better than no change), and oxynitrides, the interface's own dipole and the other properties are unchecked.", "properties": {"barrier for holes": {"bar": "missed, with an error in a change of 0.63 eV, where 0.5 was allowed and predicting no change gives 1.03", "least_change_taken_as_resolved": "0.65 eV"}}, "failed": {"barrier for electrons": "an error in a change of 1.63 eV, against a bar of 0.50 and 1.60 for predicting no change"}}, "known_limit": "Against 12 measured cases on GaN and SiC, ten of this method's conduction edges were within about 0.8 eV, as often high as low. MgO's was about 3 eV too low, and that of an oxide of Al and Ti 1.5 eV too high. So a change in the barrier for electrons between insulators was no better than predicting none.", "caveats": ["By our own rule, a cell is partly crystallised if its cations' strongest Bragg peak is over half a perfect crystal's. Glassy ones have 0.15 to 0.4 of it, and some lie between.", "The hybrid's gaps of these glasses can miss those of real films by about 2 eV either way. Silica's is 9.9 eV against a measured 8.9 (Afanas'ev and Stesmans, 2000), and MgO's barriers on GaN are 2.3 eV for holes and 0.1 for electrons, against a measured 1.2 and 2.8 (Supardan and colleagues, 2019)."], "percent_of_stacks_with_a_gap": 70.0, "channel_gap_ev": 3.137, "values": {"electron_barrier_ev": -1.671, "hole_barrier_ev": 1.438, "insulator_gap_ev": 2.904, "density_g_cm3": 5.589, "optical_permittivity": 4.208}, "standard_errors_of_sampling": {"electron_barrier_ev": 0.147, "hole_barrier_ev": 0.135, "insulator_gap_ev": 0.059, "density_g_cm3": 0.066, "optical_permittivity": 0.074}, "tests_of_the_structures": {"stacks": {"calculated": 10, "passed": 10}, "cells_of_the_glass": {"calculated": 5, "passed": 4, "with_too_small_a_gap": 1}}, "definitions": "The barrier for holes is the channel's valence edge less the insulator's, and that for electrons is the insulator's conduction edge less the channel's. By our own rule, the glass's valence edge passes over one filled level for every 20 anions, which in oxides usually puts it 0.2 to 0.7 eV under the highest, and with nitrogen can put it further. Its conduction edge passes over up to as many empty levels that are spread over fewer than ten atoms.", "run_times": ["r²SCAN and HSE06 on the channel's crystal in our DFT code (8 atoms): 8 s on 16 vCPUs (Intel Xeon).", "melt, quench and vibrations of the glass with PET-MAD, 6 runs (125 atoms): 2,377 to 2,648 s each on 4 vCPUs (AMD EPYC).", "r²SCAN relaxation of the glass in our DFT code, 6 runs (125 atoms): 367 to 990 s each on 16 vCPUs (AMD EPYC, Intel Xeon).", "levels of the glass in our DFT code, once with HSE06 and twice with dielectric-dependent PBE0, 5 runs (125 atoms): 336 to 1,055 s each on 16 vCPUs (AMD EPYC, Intel Xeon).", "melt and quench of the insulator on the channel with PET-MAD, 10 runs (297 atoms): 1,058 to 1,711 s each on 16 vCPUs (AMD EPYC, Intel Xeon).", "r²SCAN relaxation of the stack in our DFT code, 10 runs (393 atoms): 274 to 633 s each on 16 vCPUs (AMD EPYC, Intel Xeon).", "r²SCAN bands of the glass on 2×2×2 k-points in our DFT code (125 atoms): 26 s on 16 vCPUs (AMD EPYC)."]}